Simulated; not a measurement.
{"formula": "K2Bi2O5", "space_group": "P1", "property": "refractive index and optical absorption", "method": {"name": "r²SCAN by independent particles, moved to HSE06's gap, without excitons, local fields, phonons or spin–orbit coupling", "program": "dft", "known_error": "In our tests on 54 crystals with direct gaps over 1.2 eV, it missed the refractive index measured below the gap by 3% on average, while Abbe numbers were about a quarter too high, and absorption near the edge was often only half the measured."}, "notes": ["If p, d or f levels of Bi form a band edge, spin–orbit coupling mixes them, which can brighten a weak or forbidden transition, though not one that parity forbids.", "The onsets share the error of HSE06's gap. In our tests on 150 semiconductors to which it gave 1 to 4 eV, HSE06 missed the measured gap by 0.3 eV on average, and was up to about 1 eV too narrow in ionic ones.", "Coordinates of k are in the reciprocal axes of the conventional cell.", "The remaining notes are on the crystal's structure and ground state.", "The gap in r²SCAN is typically 20 to 30% too narrow, by our tests."], "caution": "Some of these results are doubtful; see the notes after them.", "values": {"refractive_index_at_long_wavelengths": 1.91, "electronic_permittivity": 3.66, "refractive_index_at_589_nm": 1.99, "refractive_index_at_589_nm_by_polarisation": {"nearly perpendicular to the ab plane": 1.91, "at 16° from b": 2.03, "at 42° from a": 2.04}, "birefringence_at_long_wavelengths": 0.106, "birefringence_at_589_nm": 0.132, "abbe_number": 14, "onset_of_direct_absorption_at_1_per_μm_eV": 3.55, "onset_above_band_gap_eV": 0.31, "onset_of_direct_absorption_at_10_per_μm_eV": 3.57, "direct_absorption_at_589_nm_per_μm": 0, "efficiency_of_an_ideal_solar_cell_0.5_μm_thick_by_direct_absorption_percent": 1.0}, "structure": {"cell": {"a": 5.834, "b": 6.146, "c": 6.22, "alpha": 66.17, "beta": 67.45, "gamma": 62.66}, "sites": [["K", "1a", 0, 0, 0], ["K", "1a", 0.267, 0.2499, 0.2315], ["Bi", "1a", 0.4132, 0.5368, 0.5865], ["Bi", "1a", 0.749, 0.7787, 0.704], ["O", "1a", 0.0378, 0.46, 0.8471], ["O", "1a", 0.0827, 0.8906, 0.4976], ["O", "1a", 0.4567, 0.5979, 0.8764], ["O", "1a", 0.548, 0.0701, 0.8497], ["O", "1a", 0.6808, 0.7893, 0.4015]], "relaxed_in": "r²SCAN", "starting_structure": "a calculated one from the Open Quantum Materials Database"}, "ground_state": {"method": "r²SCAN", "program": "dft", "energy_above_hull_meV_per_atom": 44, "magnetic_order": "none"}, "notes_on_the_results": {"notes": ["Every transition is moved up by 0.96 eV, which makes the least direct gap 3.55 eV, as in HSE06. The band gap in HSE06 is 3.25 eV, and without phonons nothing is absorbed between the two.", "The transition across r²SCAN's least direct gap, at a point near k = (0, 0.14, −0.13), is weak: its Kane energy 2|p|²/m is 0.46 eV, as a mean over polarisations. No transition at that point up to 3.0 eV higher has a mean Kane energy of 1 eV. But absorption is strong just above that gap, so the transition across the least direct gap doesn't describe the edge.", "Up to 11 eV, the mean ε₂, smoothed by 0.1 eV, has peaks of 3.4 at 3.7 eV, 2.9 at 4.5 eV, 5.0 at 7.1 eV and 3.2 at 9.5 eV.", "Spin–orbit coupling, which is left out, narrows the least direct gap by 0.08 eV, and may move the onsets by as much.", "The remaining notes are on the crystal's structure and ground state.", "Learned potentials relaxed some other structures of this formula and put them higher, and DFT didn't calculate them, so one may still be lower."]}, "run_times": {"this_property": ["HSE06 single point with band energies (9 atoms, 60 k-points, bands at 8 k-points): 26 s on 16 vCPUs (Intel Xeon).", "r²SCAN single point with independent-particle optics (9 atoms, 100 k-points, 74 bands, k·p interpolation between the k-points): 63 s on 4 vCPUs (Intel Xeon).", "r²SCAN single point with independent-particle optics (9 atoms, 100 k-points, 1 k-point for the optics, 17 empty bands): 26 s on 4 vCPUs (Intel Xeon).", "Together these used 13 vCPU-minutes."]}}